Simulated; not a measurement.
{"formula": "Bi2Se3", "space_group": "R-3m", "property": "a dopant's or impurity's charge states, levels and formation energy", "of": {"defect": "interstitial Zn"}, "series": ["Guests between the atoms in Bi2Se3 (R-3m)", "Zn between the atoms in different crystals"], "results": {"r²SCAN+rVV10": {"method": {"name": "r²SCAN+rVV10 supercell at one k-point, searched from several starting structures in PBEsol, corrected for its size, and set against HSE06's band edges, with the energies of the states that are stable or nearly so from a larger supercell of 95 atoms at four k-points", "program": "VASP 6.6.1 for the supercells and the alignment of the band edges, and our DFT code for the host's permittivities, gap in HSE06 and competing phases, with our own scripts for the search, the relaxations and the size correction", "known_error": "As it's run here, against 10 measured levels of interstitials (all in Si or Ge), this method was 0.08 eV off on average, or 7% of the gap (18% at worst), where guessing mid-gap is 27% off. Any that it didn't find in the gap (2) count as at its edge. That passed our mark. For impurities of all sorts it missed our pass mark in Ge, since it lacked over a fifth of the levels and it often mistook the change from one guest to another: 29 levels were 24% of the gap off on average, and mostly too high. The tests of the method as it's run here weren't blind: the calculation, and our rules for which values count, were refined after results on those cases had been seen, though nothing was fitted to them. Formation energies were checked only for 8 interstitial 3d metals in Si, and were 0.43 eV (16%) from measured ones on average, and mostly too low.", "formation_energies": "They are VASP's, all lowered by 0.05 eV, which is our DFT code's difference from it on single points at a charge of +2, each with its own elements. That is because VASP's PAW files here are lighter."}, "values": {"host_band_gap_in_HSE06_eV": 0.81, "stable_charges": [2, 1, 0], "further_charges_may_be_stable": true, "transition_levels": [{"charges": "+2/+1", "rests_on": "a hydrogen-like model with r²SCAN's band mass", "above_valence_band_eV": 0.8, "below_conduction_band_eV": 0.0, "kind": "shallow donor"}, {"charges": "+1/0", "rests_on": "a hydrogen-like model with r²SCAN's band mass", "above_valence_band_eV": 0.81, "below_conduction_band_eV": 0.0, "kind": "shallow donor"}], "formation_energy_with_fermi_level_at_valence_band_top_eV": {"+2": -0.55, "+1": 0.25, "0": 1.06}, "formation_energy_with_fermi_level_in_mid_gap_eV": 0.26, "growth_for_these_energies": {"favours_the_defect": "most", "chemical_potentials_from_elements_at_0_K_eV": {"Zn": -0.93}, "in_equilibrium_with": ["elemental Bi", "solid ZnSe from the Materials Project"]}}, "bader_charges": {"method": "Bader's partition of r²SCAN+rVV10's density in our DFT code, on VASP's structures and spins, in units of e. They are usually much smaller than formal charges.", "by_the_cell's_charge": {"+2": {"guest": 0.82, "nearest_neighbours": [{"element": "Se", "count": 4, "mean_charge": -0.73, "in_the_perfect_crystal": -0.66}]}}}, "second_code": {"method": "Our DFT code repeated the stable states in r²SCAN+rVV10 as single points on VASP's structures and spins, with its own PAW files and its own energies of the elements. It then searched each for a lower electronic state, with the spin free and the atoms held. The structures, the band edges, any change in a larger supercell and any hydrogen-like estimate are taken from the first calculation, so those aren't checked.", "formation_energy_from_the_elements_in_mid_gap": {"VASP_eV": -0.62, "dft_eV": -0.67, "difference_as_percent": -8.0}, "search_by_charge": {"+2": "It found no state more than 0.05 eV lower."}}}, "HSE06": {"method": {"name": "HSE06 supercell at one k-point, with the atoms relaxed from where r²SCAN+rVV10 left them after a search in PBEsol, and corrected for its size, with r²SCAN+rVV10's changes of energy in a larger supercell of 95 atoms at four k-points", "program": "Our DFT code, after the semilocal runs in VASP 6.6.1, with our own scripts for the search, the relaxations and the size correction", "known_error": "As it's run here, against 9 measured levels of interstitials (all in Si or Ge), this method was 0.13 eV off on average, or 12% of the gap (28% at worst), where guessing mid-gap is 26% off. Any that it didn't find in the gap (2) count as at its edge. That missed our pass mark, since it lacked over a fifth of the levels. It gave no value for 1 more. For impurities of all sorts it missed our pass mark in Ge, since it lacked over a fifth of the levels and it often mistook the change from one guest to another: 30 levels were 24% of the gap off on average, and mostly too high. The tests of the method as it's run here weren't blind: the calculation, and our rules for which values count, were refined after results on those cases had been seen, though nothing was fitted to them."}, "values": {"host_band_gap_eV": 0.84, "stable_charges": [2, 1, 0], "further_charges_may_be_stable": true, "transition_levels": [{"charges": "+2/+1", "rests_on": "a hydrogen-like model with r²SCAN's band mass", "above_valence_band_eV": 0.84, "below_conduction_band_eV": 0.0, "kind": "shallow donor"}, {"charges": "+1/0", "rests_on": "a hydrogen-like model with r²SCAN's band mass", "above_valence_band_eV": 0.84, "below_conduction_band_eV": 0.0, "kind": "shallow donor"}]}}, "DD-RSH-CAM": {"method": {"name": "DD-RSH-CAM supercell at one k-point, with the atoms relaxed from where r²SCAN+rVV10 left them after a search in PBEsol, and corrected for its size, with r²SCAN+rVV10's changes of energy in a larger supercell of 95 atoms at four k-points", "program": "Our DFT code, after the semilocal runs in VASP 6.6.1, with our own scripts for the search, the relaxations and the size correction", "known_error": "As it's run here, against 9 measured levels of interstitials (all in Si or Ge), this method was 0.23 eV off on average, or 20% of the gap (54% at worst), and mostly too high, where guessing mid-gap is 26% off. Any that it didn't find in the gap (2) count as at its edge. That missed our pass mark, since it lacked over a fifth of the levels. It gave no value for 1 more. For impurities of all sorts it missed our pass mark in Ge, since it lacked over a fifth of the levels and it often mistook the change from one guest to another: 30 levels were 23% of the gap off on average, and mostly too high. The tests of the method as it's run here weren't blind: the calculation, and our rules for which values count, were refined after results on those cases had been seen, though nothing was fitted to them."}, "values": {"host_band_gap_eV": 0.75, "stable_charges": [2, 1, 0], "further_charges_may_be_stable": true, "transition_levels": [{"charges": "+2/+1", "rests_on": "a hydrogen-like model with r²SCAN's band mass", "above_valence_band_eV": 0.75, "below_conduction_band_eV": 0.0, "kind": "shallow donor"}, {"charges": "+1/0", "rests_on": "a hydrogen-like model with r²SCAN's band mass", "above_valence_band_eV": 0.75, "below_conduction_band_eV": 0.0, "kind": "shallow donor"}]}}}, "agreement": "The functionals r²SCAN+rVV10, HSE06 and DD-RSH-CAM agree that this defect can turn positive (a donor level), and that it is stable at a charge of +2, +1 and 0. A level counts here however deep it is, and needn't dope the crystal. Further charges may be stable in each. Of the levels that can be compared, (+2/+1) differs most: r²SCAN+rVV10, HSE06 and DD-RSH-CAM make it shallow by the same hydrogen-like model, and differ by 1% of the gap. These results aren't independent: the hybrids start from r²SCAN+rVV10's structures and spins, or from each other's, and try no other charge, and r²SCAN+rVV10 takes HSE06's band edges.", "formation_energy_from_the_elements_in_mid_gap": {"about": "The guest comes from its element at 0 K, and any atom that it replaces returns to its own, so no compound limits their chemical potentials. The Fermi level is in the middle of HSE06's gap, and each method has its own lowest charge there. The elements have r²SCAN's structures and magnetic orders in each method, but for weak moments and moves worth under 0.05 eV, and any change that r²SCAN found in a larger supercell is added in each. Unless it's noted otherwise, the r²SCAN and rev-vdW-DF2 values are VASP's, shifted by our DFT code's difference from it on single points in r²SCAN. The HSE06 value comes from the same code and supercells as its levels, with no dispersion forces. The rev-vdW-DF2 value comes from single points in VASP on r²SCAN's structures and spins, at each charge within 0.5 eV of the lowest in r²SCAN. HSE06's and rev-vdW-DF2's formation energies haven't been checked against measurements.", "r²SCAN+rVV10": {"program": "VASP, shifted towards our DFT code", "charge": 2, "energy_eV": -0.67}, "HSE06": {"program": "our DFT code", "charge": 2, "energy_eV": -0.91, "by_charge_with_fermi_level_at_valence_band_top_eV": {"+2": -1.75}}, "rev-vdW-DF2": {"program": "VASP, shifted towards our DFT code", "charge": 2, "energy_eV": -0.49}, "agreement": {"on_the_sign": "they agree", "spread_eV": 0.42, "spread_as_percent_of_the_mean_size": 61}}, "explaining_quantities": {"about": "These are for the first supercell, and the charges that came out stable, except those whose energy is only an estimate. Each functional relaxes from the last one's structure, and stops once it's predicted to gain under 8 meV more (16 in r²SCAN, after its first step), so distances may be a few hundredths of an Å off its own minimum, or still the last one's. One k-point can split bonds that should be equal, by as much as 6% for a soft centre in a narrow gap, and so a splitting of that size doesn't show a real distortion. A guest's move off its site may be false too. Orbitals are Kohn–Sham ones at the supercell's one k-point, which misses the band edges, and count from that functional's own valence-band top with no correction for the cell's charge, so they aren't transition levels. The nearest atoms needn't all be bonded.", "host_band_edges_on_r²SCAN+rVV10's_structure_with_the_mean_potentials_aligned": {"r²SCAN+rVV10": {"valence_band_top_eV": 0.0, "conduction_band_bottom_eV": 0.59}, "HSE06": {"valence_band_top_eV": -0.17, "conduction_band_bottom_eV": 0.64}}, "host_static_permittivity_in_r²SCAN_principal_values": [14.5, 81.7, 81.7], "r²SCAN+rVV10": {"moments_and_shares": "within VASP's atomic spheres", "by_charge": {"+2": {"no_atom_moved_in_this_functional": true, "nearest_atoms_Å": {"Se": [2.37, 2.46, 2.47, 2.48]}, "largest_move_of_a_host_atom_Å": 0.35, "the_cell's_moment_μB": 0, "highest_filled_orbital": {"eV": -0.33, "percent_on_the_guest": 0}, "lowest_empty_orbital": {"eV": 1.11, "percent_on_the_guest": 1}}}}, "HSE06": {"moments_and_shares": "Hirshfeld's and Voronoi's, in our DFT code", "by_charge": {"+2": {"nearest_atoms_Å": {"Se": [2.37, 2.46, 2.47, 2.49]}, "largest_move_of_a_host_atom_Å": 0.34, "the_cell's_moment_μB": 0, "highest_filled_orbital": {"eV": -0.3, "percent_on_the_guest": 0}, "lowest_empty_orbital": {"eV": 1.42, "percent_on_the_guest": 0}}}}, "DD-RSH-CAM": {"moments_and_shares": "Hirshfeld's and Voronoi's, in our DFT code", "by_charge": {"+2": {"nearest_atoms_Å": {"Se": [2.39, 2.47, 2.48, 2.5]}, "largest_move_of_a_host_atom_Å": 0.38, "the_cell's_moment_μB": 0, "highest_filled_orbital": {"eV": -0.33, "percent_on_the_guest": 0}, "lowest_empty_orbital": {"eV": 1.32, "percent_on_the_guest": 1}}}}}, "structure": {"host": {"relaxed_in": "r²SCAN+rVV10", "relaxed_by": "our DFT code", "cell": {"a": 4.145, "c": 29.28}, "sites": [["Bi", "6c", 0, 0, 0.3994], ["Se", "3a", 0, 0, 0], ["Se", "6c", 0, 0, 0.2143]], "starting_structure": "a measured one from the Crystallography Open Database"}, "defect_in_r²SCAN+rVV10": {"supercell_vectors_Å": [[-10.362, 3.589, 0.0], [-4.145, -4.786, -9.76], [-6.217, -5.982, 9.76]], "the_16_nearest_atoms_from_the_guest_by_charge_Å": {"+2": [["Se", 0.02, -0.02, 2.37], ["Se", 1.99, 1.17, -0.83], ["Se", -2.02, 1.17, -0.8], ["Se", -0.01, -2.34, -0.83], ["Bi", -0.03, 2.44, -2.42], ["Bi", 2.09, -1.23, -2.46], ["Bi", -2.12, -1.22, -2.45], ["Se", -0.02, 0.0, -4.31], ["Bi", 0.0, 2.53, 3.66], ["Bi", -2.2, -1.26, 3.67], ["Bi", 2.25, -1.27, 3.64], ["Se", -2.05, 3.59, 2.0], ["Se", 2.05, 3.59, 2.03], ["Se", -4.15, -0.04, 2.03], ["Se", 4.15, -0.05, 2.03], ["Se", -2.1, -3.6, 2.01]]}}}, "notes": {"on all the methods": ["Charges from +2 to 0 were calculated, in a supercell of 50 atoms whose images lie 11.0 Å apart. There, at one mean-value k-point, away from Γ, VASP relaxed 65 defect structures with PBEsol, and then, with r²SCAN+rVV10, the best at each charge that the defect held. A relaxation stops, often at its first step in the second functional, once it is predicted to gain under 4 meV more in the first or 8 meV in the second (16 after its first step), and that gain is counted. One that runs out of steps may have up to 50 meV left. The size correction (after Kumagai and Oba) uses a static permittivity of 15 to 82 by axis. Of the structures in PBEsol, 48 began from random places, at charges of +2 and 0, and eight of these came to no usable end. An earlier best structure at each such charge was also relaxed further in PBEsol, towards a tolerance of 0.2 meV. Where PBEsol left other forms near the best there, the lowest few were relaxed in r²SCAN+rVV10 too. Last, three in PBEsol began from the best structure of a nearby charge. That stage found no clearly lower state that is counted.", "No run was made at a negative charge, since the search stops where PBEsol shows no level of the defect's own for more electrons, so such a state isn't ruled out.", "Only its likeliest places and some random ones were calculated, so a lower one may have been missed.", "A guest that takes a host atom's site, and leaves that atom between the others, can count as this defect too, but the search often misses such forms. The values aren't compared with those of the two as separate defects, which may cost less.", "Only the nearest neighbours are listed, so longer bonds may be left out.", "Every value leaves out spin–orbit coupling, which in r²SCAN+rVV10 narrows the host's gap by 0.55 eV (91%).", "The host was relaxed with its symmetry kept. On a coarser k-mesh that both codes took, VASP's gap with the supercell's PAW files differs from our DFT code's in HSE06 by +0.001 eV (+0.1%), and in DD-RSH-CAM by +0.022 eV (+3.0%).", "DD-RSH-CAM's share of exact exchange comes from the electronic permittivity in r²SCAN, and wasn't made self-consistent. Fitted to the screening in the random-phase approximation on r²SCAN's bands, its inverse range is 1.19 Å⁻¹.", "Spin–orbit coupling closes the host's gap in r²SCAN, or nearly does, and may invert its bands, so that gap's change may understate how far the edges move.", "The search can still miss a lower structure. In 91 settled defects of a random sample, twelve further random starting structures at each charge that they held lowered the least energy at some Fermi level by over 0.1 eV in 11, in r²SCAN's first supercell. The median of those falls was 0.4 eV (17% of the gap), and the largest 1.9 eV. Counting unstable charges too, 27 of 424 states fell by over 0.1 eV. This record's search had one more round than was tested there, and how often that still misses a structure wasn't measured.", "To scale any error here, 0.1 eV is 12% of this crystal's gap in HSE06. The tests and other runs of ours that the methods' notes cite mostly used earlier builds of the programs."], "on r²SCAN+rVV10": ["Aligned by the mean electrostatic potential, HSE06's valence-band top lies 0.17 eV below r²SCAN+rVV10's, and its conduction-band bottom 0.05 eV above r²SCAN+rVV10's, whose gap is 0.59 eV with the supercell's settings. Unless it is said below, a deep level stays put while those edges move, so its depth changes by that edge's shift.", "With r²SCAN+rVV10, VASP also relaxed the states that are stable or nearly so in a larger supercell, of 95 atoms whose images lie 14.3 Å apart, and corrected them likewise. That changed their energies by +0.05 eV at +2 and −0.04 eV at 0. In that cell they and the perfect crystal were last relaxed with four k-points in place of one, which by itself changed their energies by up to 0.08 eV. The results include those changes, while the structures are the first cell's. Any other charge takes the change of the nearest one that was repeated. Counting from the valence-band top, the first cell alone gave (+2/+1) shallow, under 0.01 eV from the conduction-band bottom by a hydrogen-like model; (+1/0) shallow, under 0.01 eV from the conduction-band bottom by a hydrogen-like model.", "The level (+2/+1) is shallow: no deeper state of its electron was found by a search that began in PBEsol, and a hydrogen-like model with a calculated band mass of 0.17 free-electron masses binds it by under 0.01 eV. The level (+1/0) is shallow: no deeper state of its electron was found by a search that began in PBEsol, and a hydrogen-like model with a calculated band mass of 0.17 free-electron masses binds it by under 0.01 eV.", "At a charge of +2, it has 4 Se at 2.37 to 2.48 Å.", "At a charge of 0 it or the atoms near it can rearrange, but the best such structure that was found misses being stable by 0.18 eV where it comes nearest: it has 3 Se at 2.50 Å and 1 Bi at 2.67 Å, and one Bi atom has moved 1.7 Å away from it.", "From its element at 0 K, whatever else that would form, it costs 0.93 eV less.", "With the Fermi level less than 0.28 eV above the valence-band top its energy is below zero, so it would form until it had pushed the Fermi level back.", "The chemical potentials rest on energies at 0 K in r²SCAN+rVV10, by our DFT code, of the elements, the host and any competing phases, each relaxed within its symmetry and searched for lower magnetic states in small cells. Those phases were picked from lists of known and predicted crystals by earlier calculations and learned potentials' estimates, so one may have been missed. Unmeasured cells that seem to be only the host with a little of the guest weren't counted."], "on HSE06": ["Our DFT code then relaxed the perfect cell and four of the defect's structures in HSE06, on the same lattice but without dispersion forces. The perfect cell's atoms moved by up to 0.03 Å, which gained 0.04 eV, and the defect's structures were given the same moves beforehand. The valence-band top and the gap of 0.84 eV are HSE06's by our DFT code for the crystal's own cell, whose atoms were relaxed likewise, but on a k-mesh and with its symmetry kept. That widened the gap by 0.03 eV.", "At each structure's end our DFT code searched for a lower electronic state, with the net spin free. The atoms were held in that search, so it can miss a state that is lower only once they have moved. For the states that count it found none more than 0.03 eV lower.", "With r²SCAN+rVV10, VASP also relaxed the states that are stable or nearly so in a larger supercell, of 95 atoms whose images lie 14.3 Å apart, and corrected them likewise. That changed their energies by +0.05 eV at +2 and −0.04 eV at 0. In that cell they and the perfect crystal were last relaxed with four k-points in place of one, which by itself changed their energies by up to 0.08 eV. HSE06 wasn't run in that cell, and its energies at those charges are given the same changes. Any other charge takes the change of the nearest one that was repeated.", "As the Fermi level rises through the gap, the defect's charge goes from +2 to +1, then 0. (+2/+1) is shallow: no deeper state of its electron was found, and a hydrogen-like model with a calculated band mass of 0.17 free-electron masses binds it by under 0.01 eV. (+1/0) is shallow: no deeper state of its electron was found, and a hydrogen-like model with a calculated band mass of 0.17 free-electron masses binds it by under 0.01 eV. No negative state was found to be stable in the gap.", "Counting from the valence-band top, the study from r²SCAN+rVV10's energies, in HSE06's gap of 0.81 eV on r²SCAN's structure, has (+2/+1) shallow, under 0.01 eV from the conduction-band bottom by a hydrogen-like model; (+1/0) shallow, under 0.01 eV from the conduction-band bottom by a hydrogen-like model.", "At a charge of +2, it has 4 Se at 2.37 to 2.49 Å.", "At a charge of 0 it can rearrange, but the best such structure that was found misses being stable by 0.32 eV where it comes nearest: it has 3 Se at 2.51 Å and 1 Bi at 2.66 Å, and one Bi atom has moved 1.7 Å away from it.", "The defect's own relaxation in HSE06 gained 0.02 eV at +2, 0.01 eV at +1 and 0.01 eV at 0.", "These further numbers aren't settled. Another state at a charge of +1 isn't counted, since some of the charge is in a band. If it is counted, then by HSE06's own states, at +2, +1 and 0, (+2/+1) lies 0.39 eV inside the conduction band. The energy of so spread an electron depends on the cell. At its one k-point, the perfect crystal's lowest empty level lies 0.55 eV above the conduction-band bottom, and the electron gains up to 0.09 eV by exchange with itself.", "A shallow level's depth isn't the hybrid's own, since the model takes the mass and permittivity that the study in r²SCAN used."], "on DD-RSH-CAM": ["Our DFT code then relaxed the perfect cell and four of the defect's structures in DD-RSH-CAM, on the same lattice but without dispersion forces. The perfect cell's atoms moved by up to 0.01 Å, which gained 0.01 eV, and the defect's structures were given the same moves beforehand. The valence-band top and the gap of 0.75 eV are DD-RSH-CAM's by our DFT code for the crystal's own cell, whose atoms were relaxed likewise, but on a k-mesh and with its symmetry kept. That widened the gap by 0.02 eV. DD-RSH-CAM's share of exact exchange falls from 100% at short range to 6% at long range, which is the inverse of the crystal's electronic permittivity, and is half way between at 0.4 Å.", "At each structure's end our DFT code searched for a lower electronic state, with the net spin free. The atoms were held in that search, so it can miss a state that is lower only once they have moved. For the states that count it found none more than 0.03 eV lower.", "With r²SCAN+rVV10, VASP also relaxed the states that are stable or nearly so in a larger supercell, of 95 atoms whose images lie 14.3 Å apart, and corrected them likewise. That changed their energies by +0.05 eV at +2 and −0.04 eV at 0. In that cell they and the perfect crystal were last relaxed with four k-points in place of one, which by itself changed their energies by up to 0.08 eV. DD-RSH-CAM wasn't run in that cell, and its energies at those charges are given the same changes. Any other charge takes the change of the nearest one that was repeated.", "As the Fermi level rises through the gap, the defect's charge goes from +2 to +1, then 0. (+2/+1) is shallow: no deeper state of its electron was found, and a hydrogen-like model with a calculated band mass of 0.17 free-electron masses binds it by under 0.01 eV. (+1/0) is shallow: no deeper state of its electron was found, and a hydrogen-like model with a calculated band mass of 0.17 free-electron masses binds it by under 0.01 eV. No negative state was found to be stable in the gap.", "Counting from the valence-band top, the study from r²SCAN+rVV10's energies, in HSE06's gap of 0.8 eV, has (+2/+1) shallow, under 0.01 eV from the conduction-band bottom by a hydrogen-like model; (+1/0) shallow, under 0.01 eV from the conduction-band bottom by a hydrogen-like model.", "At a charge of +2, it has 4 Se at 2.39 to 2.50 Å.", "At a charge of 0 it can rearrange, but the best such structure that was found misses being stable by 0.34 eV where it comes nearest: it has 3 Se at 2.52 Å and 1 Bi at 2.70 Å, and one Bi atom has moved 1.7 Å away from it.", "The defect's own relaxation in DD-RSH-CAM gained 0.01 eV at +2, 0.01 eV at +1 and 0.01 eV at 0.", "These further numbers aren't settled. Another state at a charge of +1 isn't counted, since some of the charge is in a band. If it is counted, then by DD-RSH-CAM's own states, at +2, +1 and 0, (+2/+1) lies 0.36 eV inside the conduction band. The energy of so spread an electron depends on the cell. At its one k-point, the perfect crystal's lowest empty level lies 0.55 eV above the conduction-band bottom, and the electron gains up to 0.11 eV by exchange with itself.", "A shallow level's depth isn't the hybrid's own, since the model takes the mass and permittivity that the study in r²SCAN used."]}, "run_times": ["HSE06 single point, with a search for lower states, in our DFT code (50 atoms): 248 s on 8 vCPUs (Intel Xeon).", "HSE06 relaxation, with a search for lower states, in our DFT code, 5 runs (50 to 51 atoms): 290 to 843 s each on 8 vCPUs (Intel Xeon).", "HSE06 band edges of the host in our DFT code (5 atoms): 5 s on 16 vCPUs (AMD EPYC).", "HSE06 relaxation of the host's own cell in our DFT code (5 atoms): 45 s on 8 vCPUs (Intel Xeon).", "HSE06 band edges of the host in our DFT code (5 atoms): 14 s on 8 vCPUs (AMD EPYC).", "DD-RSH-CAM single point, with a search for lower states, in our DFT code (50 atoms): 246 s on 8 vCPUs (AMD EPYC).", "DD-RSH-CAM relaxation, with a search for lower states, in our DFT code, 5 runs (50 to 51 atoms): 422 to 904 s each on 8 vCPUs (AMD EPYC, Intel Xeon).", "DD-RSH-CAM band edges of the host in our DFT code, 2 runs (5 atoms): 8 to 17 s each on 16 vCPUs (AMD EPYC, Intel Xeon).", "DD-RSH-CAM relaxation of the host's own cell in our DFT code (5 atoms): 32 s on 8 vCPUs (AMD EPYC).", "HSE06 single point of a reference in our DFT code (2 atoms): 15 s on 8 vCPUs (AMD EPYC).", "r²SCAN+rVV10 single point, with a search for lower states, in our DFT code, 2 runs (50 to 51 atoms): 61 to 123 s each on 8 vCPUs (AMD EPYC, Intel Xeon).", "r²SCAN+rVV10 single point of a reference in our DFT code (2 atoms): 4 s on 8 vCPUs (AMD EPYC)."]}